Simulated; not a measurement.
{"formula": "K2Cr2TiSe6", "space_group": "C2/m", "property": "refractive index and optical absorption", "method": {"name": "r²SCAN+rVV10 by independent particles, moved to HSE06's gap, without excitons, local fields, phonons or spin–orbit coupling", "program": "dft", "known_error": "We have no test on magnets, and in our tests on 54 other crystals with direct gaps over 1.2 eV, it missed the refractive index measured below the gap by 3% on average."}, "notes": ["In a magnet one shift for all transitions is crude, and those within an ion's own shell, which colour many such crystals, are missing.", "HSE06 can open a false gap in a magnetic chalcogenide, pnictide or intermetallic compound of V, Cr, Fe, Co or Ni that is really a metal, or make a real gap far too wide: in one of our tests three times the measured one.", "The onsets share the error of HSE06's gap. In our tests on 44 magnetic insulators of 3d metals, HSE06 missed the measured gap, mostly an edge of absorption, by 0.7 eV on average, and was usually too wide.", "The remaining notes are on the crystal's structure and ground state.", "Without a U, the gap in r²SCAN+rVV10 of a compound with moments on an open d shell can be several times too narrow.", "r²SCAN+rVV10 can choose the wrong magnetic order, or give one to a crystal that really has none."], "caution": "Some of these results are doubtful; see the notes after them.", "structure": {"cell": {"a": 6.385, "b": 11.07, "c": 7.956, "beta": 105.38}, "sites": [["K", "4g", 0, 0.1654, 0], ["Cr", "4h", 0, 0.3323, 0.5], ["Ti", "2c", 0, 0, 0.5], ["Se", "4i", 0.2771, 0, 0.3154], ["Se", "8j", 0.2302, 0.1665, 0.6847]], "relaxed_in": "r²SCAN+rVV10", "starting_structure": "a calculated one from the Alexandria database"}, "values": {"refractive_index_at_long_wavelengths": 2.91, "electronic_permittivity": 8.45, "refractive_index_at_589_nm": 2.83, "refractive_index_at_589_nm_by_polarisation": {"at 5° from a": 2.85, "along b": 2.9, "nearly perpendicular to the ab plane": 2.79}, "birefringence_at_long_wavelengths": 0.64, "birefringence_at_589_nm": 0.109, "abbe_number": null, "onset_of_direct_absorption_at_1_per_μm_eV": 1.41, "onset_above_band_gap_eV": 0.2, "onset_of_direct_absorption_at_10_per_μm_eV": 1.55, "direct_absorption_at_589_nm_per_μm": 12, "efficiency_of_an_ideal_solar_cell_0.5_μm_thick_by_direct_absorption_percent": 27.5}, "ground_state": {"method": "r²SCAN+rVV10", "program": "dft", "energy_above_hull_meV_per_atom": 0, "magnetic_order": "ferromagnetic", "kind_of_order_is_decided_in_this_method": false}, "notes_on_the_results": {"notes": ["Every transition is moved up by 0.61 eV, which makes the least direct gap 1.37 eV, as in HSE06. The band gap in HSE06 is 1.21 eV, and without a phonon or the flip of a spin nothing is absorbed between the two.", "The transition across r²SCAN+rVV10's least direct gap, at Γ, is weak: its Kane energy 2|p|²/m is 0.39 eV, as a mean over polarisations. That is summed over the 2 transitions within about 0.03 eV of the lowest. The first transition at that point whose mean Kane energy is 1 eV or more lies 0.17 eV higher.", "Some polarisation reaches 1 per μm at 1.39 eV, and at 2.14 eV all of them do, a spread of 0.75 eV. The first polarisation lies along a and the last perpendicular to the ab plane, 89° apart.", "Up to 8 eV, the mean ε₂, smoothed by 0.1 eV, has peaks of 6.5 at 1.8 eV, 8.1 at 3.7 eV and 8.1 at 4.6 eV.", "Light of 589 nm lies above the direct gap, so the index there is the real part of a complex one, which we haven't tested and which can change fast with the wavelength. The mean index rises by 0.1369 from 656 to 486 nm, for an Abbe number of 13.4, which doesn't count, since the crystal absorbs at or near those wavelengths.", "Sunlight (AM1.5G) offers 39.4 mA/cm² above the band gap of 1.21 eV, of which a film 500 nm thick on a mirror, with no reflection at its front, absorbs 32.7 by direct transitions. With only the radiative loss of a perfect absorber with that gap, a film's efficiency would be 27.5%.", "The remaining notes are on the crystal's structure and ground state.", "The magnetic order is undecided, since the lowest states are too close to rank with confidence."]}, "run_times": {"this_property": ["HSE06 single point with band energies (11 atoms, 30 k-points, bands at 5 k-points, spin-polarised): 56 s on 16 vCPUs (Intel Xeon).", "r²SCAN+rVV10 single point with independent-particle optics (11 atoms, 160 k-points, 80-point k-mesh for the optics, 145 bands, k·p interpolation between the k-points, spin-polarised): 85 s on 16 vCPUs (Intel Xeon).", "r²SCAN+rVV10 single point with independent-particle optics (11 atoms, 160 k-points, 1 k-point for the optics, 32 empty bands, spin-polarised): 80 s on 16 vCPUs (Intel Xeon).", "Together these used 59 vCPU-minutes."]}}